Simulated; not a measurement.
{"formula": "SrPuO2Br", "space_group": "P2_1/m", "property": "Bader charges", "method": {"name": "r²SCAN+U (U = 1 eV on Pu), with Bader's analysis of the density", "program": "our DFT code", "known_error": "In our tests on over 100 crystals, our DFT code's and VASP's mean charges of an element differed by 0.01 e in the median, and by about 0.3 e at most, in perchlorates, where our DFT code's match a calculation with all the electrons."}, "notes": ["A Bader charge is not an oxidation state: in a salt it's usually smaller, and in an alloy it also counts how the atoms share the space.", "Our own script averages the atoms' charges, and gives any maximum of the density on a bond between two like atoms of a non-metal or metalloid to those atoms.", "The values leave out spin–orbit coupling.", "The remaining notes are on the crystal's structure and ground state.", "With spin–orbit coupling a gap in r²SCAN+U is usually too narrow, so it needn't be nearer the real one than the gap without.", "r²SCAN+U can choose the wrong magnetic order, or give one to a crystal that really has none."], "caution": "The crystal's structure or ground state is in some doubt; see the notes after the results.", "structure": {"cell": {"a": 6.99, "b": 4.299, "c": 8.042, "beta": 107.41}, "sites": [["Sr", "2e", 0.1663, 0.25, 0.4208], ["Pu", "2e", 0.1613, 0.25, 0.9161], ["O", "2e", 0.9635, 0.25, 0.0979], ["O", "2e", 0.9936, 0.25, 0.643], ["Br", "2e", 0.5399, 0.25, 0.2574]], "relaxed_in": "r²SCAN+U (U = 1 eV on Pu)", "starting_structure": "a calculated one from the Alexandria database"}, "values": {"mean_charges_e": {"Sr": 1.59, "Pu": 2.0, "O": -1.38, "Br": -0.82}, "mean_basin_volumes_Å3": {"Sr": 18.8, "Pu": 21.9, "O": 16.0, "Br": 42.5}}, "ground_state": {"method": "r²SCAN+U", "program": "our DFT code", "energy_above_hull_meV_per_atom": 46, "magnetic_order": "antiferromagnetic"}, "notes_on_the_results": {"notes": ["The remaining notes are on the crystal's structure and ground state.", "The ground state's moments on plutonium are the spins alone, without the orbital moments that spin–orbit coupling brings. The real moments on plutonium, and their order, may be quite different, or they may vanish.", "An order of the f orbitals shifts atoms by up to 0.05 Å, which is averaged out in the structure that is given."]}, "run_times": {"this_property": ["Our DFT code, r²SCAN+U single point with Bader charges (20 atoms, 84 k-points, spin-polarised): 61 s on 16 vCPUs (Intel Xeon)."]}}